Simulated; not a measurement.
{"step": "O–H → H on another O, sought towards the channel's middle, in a cell of charge +1", "site": "one of the stack's own O atoms", "place": "2.0 Å into the amorphous Al₂O₃ from interface 1, amorphous In₃GaZn₂O₈ under amorphous Al₂O₃", "stack": "amorphous Al₂O₃ on amorphous In₃GaZn₂O₈", "series": ["a proton's hop in amorphous Al₂O₃, towards the channel's middle, in a stack of amorphous Al₂O₃ on amorphous In₃GaZn₂O₈, by its depth at interface 1, amorphous In₃GaZn₂O₈ under amorphous Al₂O₃"], "model": "The clean cell has 270 atoms and is 11.0 × 11.0 Å in the plane. It repeats 15 Å of amorphous In₃GaZn₂O₈ and 12 Å of amorphous Al₂O₃, with no vacuum. The periodic stack has 15 Å of amorphous In₃GaZn₂O₈ and 12 Å of amorphous Al₂O₃, with two abrupt interfaces and no hydrogen. Both glasses were melted and quenched together, with walls to keep their cations from mixing, on the learned potential NEP89, and then annealed on the learned potential PET-MAD, while a restraint kept the layers from polarising along the normal. This one was chosen from 8 that r²SCAN relaxed, by their energies, gaps, built-in fields and odd coordinations. It was quenched as InGaZnO₄, and In then replaced half of the Ga, evenly in depth and on the sites with more neighbours. r²SCAN aged it by keeping whichever of 882 local disturbances lowered it, and relaxed its atoms and its period at a fixed area. The glass rearranged on that replacement, with atoms moving by up to 2.1 Å, so a site may have other neighbours than in the InGaZnO₄ stack. It is one model of many possible local structures.", "method": "Plane-wave PAW DFT in our DFT code, with waves that fade out about a cutoff of 510 eV and end at 561, the one k-point (¼, ¼, ¼) and 0.01 eV of Gaussian smearing. A model of springs sketched routes for this step, with its possible partners and the sides from which they meet. A learned potential followed those, and proposed 2 routes. The meta-GGA r²SCAN took a single point at each one's top, and relaxed the ends of the lowest 1, with all atoms free in a fixed lattice. It ran a climbing-image nudged elastic band of five inner images on 1 of them. The screened hybrid HSE06 then relaxed that route's ends and band again. The values in the double range-separated hybrid HISS are single points on HSE06's structures. A charge's periodic images are removed by this study's own solution of Komsa and Pasquarello's model for layered dielectrics. A band edge is the bulk's in the same functional, lined up by the potential in its layer. Every functional's start, top and end were solved with a search for lower electronic states. This is one step at one site of one model, and another mechanism can be lower. The energies have no vibrations, tunnelling or temperature.", "known_errors": "Against 10 measured activation energies of H₂'s reaction with dangling bonds and of the H's loss, with zero-point terms, HSE06 was 0.35 eV off on average (16% of their size). That missed our marks, but beat predicting no change between like cases. The others' mean misses were: HISS 0.36 eV (17%), r²SCAN 0.39 eV (18%). At the Si and Ge of a channel, its barriers counted from H₂ in the gas were on average 0.33 eV too low (21%), and its energies to free an H atom 0.48 eV too high (18%). Some of the measured barriers count from H₂ dissolved in the oxide, which could move that first error by 0.1 eV (6%) either way. Those are all in Si, SiGe, SiC or SiO₂, and no other material's, passivant's or step's energy was checked. In 162 cases drawn at random, a wider search from another seed found a top over 0.1 eV lower in r²SCAN for 11, by up to 1.05 eV (65% of its barrier). In 124 cases, VASP's r²SCAN barrier on the same structures differed by 0.01 eV on average (0.9%).", "conventions": "The reaction energy is the end's less the start's. Each is this route's own local minimum, with the reactants or the products side by side, and their lowest form can lie well under it. Atoms keep their numbers in the clean stack, but for added ones and the site's own H, which follow those, and z runs across the layers. Each near atom is given in one periodic image, so a bond may cross the cell's edge. An IAO charge is an atom's charge in our DFT code's intrinsic atomic orbitals. This thin cell's gap is wider than the bulk's, so it can hold a carrier on atoms that it would leave in a thick layer.", "bonds_in_HSE06": {"broken": ["Zn44–O264", "O115–H271"], "formed": ["In14–O115", "Zn44–O104", "O264–H271"]}, "barrier_eV": {"HSE06": 1.14, "HISS": 1.22, "r²SCAN": 1.1}, "reverse_barrier_eV": {"HSE06": 1.49, "HISS": 1.64, "r²SCAN": 1.43}, "reaction_energy_eV": {"HSE06": -0.35, "HISS": -0.41, "r²SCAN": -0.32}, "agreement_of_the_functionals": {"spread_of_the_barrier": "0.12 eV, or 11% of HSE06's barrier", "all_give_the_reaction_energy_one_sign": true}, "paths": {"HSE06": {"distance_along_it_angstrom": [0.0, 0.89, 1.68, 2.41, 3.15, 3.79, 4.55], "uncorrected_energy_eV": [0.0, 0.43, 1.14, 0.54, 0.25, 0.01, -0.31], "lengths_angstrom": {"In14–O115": [2.67, 2.65, 2.57, 2.49, 2.34, 2.3, 2.24], "Zn44–O104": [2.52, 2.57, 2.58, 2.56, 2.48, 2.2, 2.14], "Zn44–O264": [2.2, 2.15, 2.13, 2.16, 2.27, 2.62, 2.65], "O115–H271": [1.04, 0.99, 1.21, 1.98, 2.43, 2.57, 2.83], "O225–H271": [2.5, 2.04, 1.25, 0.98, 1.0, 1.37, 1.87], "O264–H271": [2.85, 2.44, 2.47, 2.18, 1.73, 1.09, 0.97]}}, "r²SCAN": {"distance_along_it_angstrom": [0.0, 0.82, 1.71, 2.4, 3.17, 3.91, 4.63], "uncorrected_energy_eV": [0.0, 0.36, 1.11, 0.55, 0.25, -0.09, -0.28], "lengths_angstrom": {"In14–O115": [2.67, 2.64, 2.58, 2.52, 2.36, 2.3, 2.25], "Zn44–O104": [2.52, 2.56, 2.56, 2.56, 2.49, 2.2, 2.16], "Zn44–O264": [2.15, 2.12, 2.1, 2.12, 2.22, 2.59, 2.59], "O115–H271": [1.06, 0.99, 1.22, 1.96, 2.45, 2.61, 2.92], "O225–H271": [2.5, 2.12, 1.26, 0.98, 1.01, 1.49, 1.93], "O264–H271": [2.86, 2.47, 2.47, 2.21, 1.74, 1.04, 0.97]}}}, "hydrogen's_vibrations_in_r²SCAN": {"moving_atoms_with_all_others_held": ["H271"], "harmonic_modes_per_cm": {"start": [1074, 1483, 2030], "top": ["1159i", 1214, 1815], "end": [612, 1098, 3454]}, "zero_point_energy_to_add_eV": {"barrier": {"H": -0.097, "D": -0.068}, "reverse_barrier": {"H": -0.132, "D": -0.094}, "reaction_energy": {"H": 0.036, "D": 0.025}}}, "rates": {"about": "Estimates as (kT/h) exp(−barrier/kT), with any zero-point term above, and with no entropy or tunnelling. They are for atoms that already lie as at that end, so the supply of a reactant isn't in them. A barrier under 0.15 eV has none, nor has a path with no top between its ends, or an end that is held or that lies over a dip. The isotope ratio is from the harmonic partition functions of the modes above. An error of 0.1 eV is a factor of 18 at 125 °C, and of 6 at 400 °C.", "forward at 125 °C": {"log10_per_second": {"HSE06": -0.3, "HISS": -1.3, "r²SCAN": 0.2}, "spread_in_decades": 1.5, "rate_over_that_with_D_for_every_moving_H": 2.3}, "forward at 400 °C": {"log10_per_second": {"HSE06": 5.3, "HISS": 4.7, "r²SCAN": 5.6}, "spread_in_decades": 0.9, "rate_over_that_with_D_for_every_moving_H": 1.8}, "reverse at 125 °C": {"log10_per_second": {"HSE06": -4.3, "HISS": -6.2, "r²SCAN": -3.5}, "spread_in_decades": 2.7, "rate_over_that_with_D_for_every_moving_H": 3.5}, "reverse at 400 °C": {"log10_per_second": {"HSE06": 3.0, "HISS": 1.9, "r²SCAN": 3.4}, "spread_in_decades": 1.5, "rate_over_that_with_D_for_every_moving_H": 2.3}}, "electrons_in_HSE06": {"gap of amorphous In₃GaZn₂O₈, eV": 2.26, "start": {"iao_charges": {"H271": 0.37, "O115": -0.79, "O225": -0.83}}, "top": {"iao_charges": {"H271": 0.37, "O115": -0.83, "O225": -0.78}}, "end": {"iao_charges": {"H271": 0.36, "O115": -0.88, "O225": -0.84}}}, "ends_in_HSE06": {"start": [{"atom": "H271", "bonds_angstrom": {"O115": 1.04}}, {"atom": "O115", "bonds_angstrom": {"H271": 1.04, "Al146": 1.838, "Al157": 1.877}, "bond_angles_degrees": [95.4, 100.6, 163.6]}, {"atom": "O225", "bonds_angstrom": {"Al146": 1.794, "Ga7": 1.878, "In25": 2.206}, "bond_angles_degrees": [108.6, 115.9, 131.1]}], "end": [{"atom": "H271", "bonds_angstrom": {"O264": 0.972}}, {"atom": "O115", "bonds_angstrom": {"Al157": 1.785, "Al146": 1.796, "In14": 2.239}, "bond_angles_degrees": [93.7, 107.4, 156.8]}, {"atom": "O225", "bonds_angstrom": {"Al146": 1.821, "Ga7": 1.886, "In25": 2.255}, "bond_angles_degrees": [107.6, 112.0, 134.2]}]}, "near_atoms_in_HSE06_angstrom": {"start": {"H271": [-0.41, 0.4, 1.17], "O115": [-0.27, -0.63, 1.13], "O225": [1.02, 0.43, -0.89], "Al146": [1.47, -0.54, 0.55], "O122": [-0.62, 1.84, 1.08], "In14": [-1.39, -0.97, -1.27], "O264": [-2.09, 0.95, -1.06], "Ga7": [1.48, -0.52, -2.43], "Al178": [-2.35, 1.57, 0.54], "Al157": [-1.91, -1.23, 1.8], "In25": [0.76, 2.6, -0.54], "O84": [0.22, -1.89, -2.23], "O113": [1.72, -2.27, 0.14], "O133": [2.94, 0.2, 1.21], "O260": [-2.67, -1.81, 0.2], "O262": [-2.92, 0.34, 1.67], "Al182": [0.6, -3.67, 0.18], "Al183": [-0.51, 2.7, 2.65], "O119": [3.17, -1.1, -1.92], "O270": [-1.63, -0.97, 3.54], "O117": [1.65, 2.91, -2.41], "O98": [-1.71, -3.06, 2.19], "O106": [-0.72, 3.88, -1.23], "Zn44": [-2.95, 0.88, -3.08], "O104": [-2.38, 0.71, -5.53]}, "top, those over 0.1 Å from the start": {"H271": [0.0, 0.0, 0.0], "O115": [-0.29, -0.78, 0.88], "O225": [0.97, 0.4, -0.69], "Al146": [1.54, -0.62, 0.81], "O122": [-0.62, 1.96, 1.02], "In14": [-1.54, -1.17, -1.33], "O264": [-2.06, 0.84, -1.09], "Ga7": [1.43, -0.53, -2.33], "Al157": [-1.84, -1.19, 1.75], "O113": [1.79, -2.29, 0.22]}, "end, those over 0.1 Å from the start": {"H271": [-0.84, 0.99, -1.04], "O115": [-0.36, -1.05, 0.86], "Al146": [1.33, -0.51, 0.55], "O122": [-0.46, 1.92, 1.11], "In14": [-1.35, -1.3, -1.13], "O264": [-1.79, 0.89, -0.91], "Al178": [-2.16, 1.59, 0.73], "In25": [0.87, 2.69, -0.46], "O260": [-2.83, -1.85, 0.26], "Al182": [0.57, -3.53, 0.22], "Al183": [-0.44, 2.77, 2.66], "O98": [-1.79, -3.11, 2.24], "Zn44": [-2.83, 0.77, -3.35], "O104": [-2.38, 0.59, -5.44]}}, "run_times": ["r²SCAN relaxation in our DFT code (270 atoms): 64 s on 16 vCPUs (AMD EPYC).", "r²SCAN single point with a search for lower states in our DFT code (270 atoms): 129 s on 16 vCPUs (AMD EPYC).", "sketches of the reaction's routes from a model of springs: 3 s on 2 vCPUs (AMD EPYC).", "searches for saddles and their ends with a learned potential, and not DFT (271 atoms): 16 s on one shared H100.", "r²SCAN single point in our DFT code, 2 runs (271 atoms): 48 to 51 s each on 16 vCPUs (AMD EPYC).", "r²SCAN relaxation of a reaction's end in our DFT code, 2 runs (271 atoms): 93 to 199 s each on 16 vCPUs (AMD EPYC).", "r²SCAN elastic band in our DFT code (271 atoms): 880 s on 16 vCPUs (AMD EPYC).", "r²SCAN single point with a search for lower states in our DFT code, 3 runs (271 atoms): 12 to 13 s each on one H100.", "HSE06 relaxation in our DFT code (270 atoms): 32 s on one H200.", "HSE06 single point with a search for lower states in our DFT code (270 atoms): 598 s on 32 vCPUs (AMD EPYC).", "HSE06 relaxation of a reaction's end in our DFT code, 2 runs (271 atoms): 14 to 16 s each on one H100.", "HSE06 elastic band in our DFT code (271 atoms): 87 s on one H100.", "HSE06 single point with a search for lower states in our DFT code, 3 runs (271 atoms): 38 to 39 s each on one H100.", "HISS single point with a search for lower states in our DFT code, 3 runs (271 atoms): 52 to 53 s each on one H100.", "HISS single point with a search for lower states in our DFT code (270 atoms): 909 s on 32 vCPUs (Intel Xeon).", "r²SCAN displacements of hydrogen in our DFT code, 3 runs (271 atoms): 289 to 310 s each on 16 vCPUs (AMD EPYC 9755)."]}